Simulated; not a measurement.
{"formula": "CuZnGaSe3", "space_group": "Cm", "property": "Bader charges", "method": {"name": "r²SCAN, with Bader's analysis of the density", "program": "our DFT code", "known_error": "In our tests on over 100 crystals, our DFT code's and VASP's mean charges of an element differed by 0.01 e in the median, and by about 0.3 e at most, in perchlorates, where our DFT code's match a calculation with all the electrons."}, "notes": ["A Bader charge is not an oxidation state: in a salt it's usually smaller, and in an alloy it also counts how the atoms share the space.", "Our own script averages the atoms' charges, and gives any maximum of the density on a bond between two like atoms of a non-metal or metalloid to those atoms.", "The remaining notes are on the crystal's structure and ground state.", "r²SCAN puts Cu's and Ag's filled d levels too high, so such a compound's gap is typically 0.6 to 1.1 eV too narrow, and can close."], "values": {"mean_charges_e": {"Cu": 0.42, "Zn": 0.82, "Ga": 1.07, "Se": -0.77}, "mean_basin_volumes_Å3": {"Cu": 15.3, "Zn": 14.7, "Ga": 14.9, "Se": 29.4}}, "structure": {"cell": {"a": 13.153, "b": 3.971, "c": 5.63, "beta": 115.33}, "sites": [["Cu", "2a", 0, 0, 0], ["Zn", "2a", 0.3359, 0, 0.3425], ["Ga", "2a", 0.6635, 0, 0.6841], ["Se", "2a", 0.1636, 0, 0.4214], ["Se", "2a", 0.4996, 0, 0.7633], ["Se", "2a", 0.8347, 0, 0.086]], "relaxed_in": "r²SCAN", "starting_structure": "a calculated one from the Materials Project"}, "ground_state": {"method": "r²SCAN", "program": "our DFT code", "energy_above_hull_meV_per_atom": 15, "magnetic_order": "none"}, "run_times": {"this_property": ["Our DFT code, r²SCAN single point with Bader charges (6 atoms, 320 k-points): 22 s on 4 vCPUs (AMD EPYC)."]}}